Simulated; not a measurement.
{"formula": "BaZrTe3", "space_group": "Pnma", "property": "band gap under pressure", "method": {"name": "r²SCAN+rVV10, from cells of slightly less and more volume with the shape and atoms relaxed, at 0 K", "program": "dft", "known_error": "In our tests of r²SCAN on nine mostly stiff crystals without moments, the gap's dE/d ln V was on average 1.0 eV from the measured one and its dE/dP 7 meV per GPa, though a soft crystal's error per GPa can be many times that."}, "notes": ["The remaining notes are on the crystal's structure and ground state.", "The ground state's band edges weren't searched for again with spin–orbit coupling, so its gap with that may be too wide. The ground state's two gaps alone don't show whether spin–orbit coupling has inverted the bands."], "caution": "Some of these results are doubtful; see the notes after them.", "structure": {"cell": {"a": 9.717, "b": 4.301, "c": 16.042}, "sites": [["Ba", "4c", 0.0661, 0.25, 0.1742], ["Zr", "4c", 0.3377, 0.25, 0.9422], ["Te", "4c", 0.2121, 0.25, 0.7841], ["Te", "4c", 0.3368, 0.25, 0.5062], ["Te", "4c", 0.4719, 0.25, 0.1081]], "relaxed_in": "r²SCAN+rVV10", "starting_structure": "a calculated one from the Alexandria database"}, "values": {"gap_slope_with_pressure_meV_per_GPa": null, "gap_slope_with_log_volume_eV": null, "least_direct_gap_slope_with_log_volume_eV": -2.06, "hydrostatic_bulk_modulus_GPa": 38.2}, "ground_state": {"method": "r²SCAN+rVV10", "program": "dft", "energy_above_hull_meV_per_atom": 0, "band_gap_eV": 0.16, "band_gap_with_spin_orbit_eV": 0.1, "magnetic_order": "none"}, "notes_on_the_results": {"notes": ["With 1% less and more volume (steps of 0.01 in ln V), and the shape and atoms relaxed, the pressure changes by +0.39 and −0.37 GPa, which is a bulk modulus of 38.2 GPa. Each 1% of volume changes a by 0.52%, b by 0.25% and c by 0.23%.", "The r²SCAN+rVV10 gap changes by +12 meV when squeezed and by −7 meV when stretched. Those make no single slope. The squeezed side alone gives a dE/d ln V of −1.18 eV and the stretched side −0.74, and neither counts as a result.", "The least direct gap changes by +22 meV when squeezed and by −19 meV when stretched, so its dE/d ln V is −2.06 eV and its dE/dP is 53.9 meV per GPa.", "Spin–orbit coupling may invert the bands, and these values, which leave it out, could then be far off.", "The remaining notes are on the crystal's structure and ground state.", "In r²SCAN+rVV10, a gap as narrow as this crystal's is often half the real one, or less."]}, "run_times": {"this_property": ["r²SCAN+rVV10 relaxation in a fixed cell, 6 runs (20 atoms, 60 k-points): from 18 s (4 steps) to 87 s (5 steps) on 16 vCPUs, summing to 4.8 min.", "r²SCAN+rVV10 single point with band energies, 3 runs (20 atoms, 36 k-points): from 18 s (bands at 78 k-points) to 64 s (bands at 64 k-points) on 16 vCPUs, summing to 2.1 min.", "Together these used 1.8 vCPU-hours."]}}